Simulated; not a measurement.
{"formula": "Nd3NiGa10", "space_group": "Pmmm", "property": "Bader charges", "method": {"name": "r²SCAN, with Bader's analysis of the density", "program": "our DFT code", "known_error": "In our tests on ten compounds of lanthanides with 4f in the core, our DFT code's charge on the lanthanide was 0.03 to 0.08 e higher than VASP's, and no other element's differed by more."}, "notes": ["Sites are numbered by element in the order of the structure's list, and are given only where an element's atoms differ by 0.05 e or more.", "A Bader charge is not an oxidation state: in a salt it's usually smaller, and in an alloy it also counts how the atoms share the space.", "Our own script averages the atoms' charges, and gives any maximum of the density on a bond between two like atoms of a non-metal or metalloid to those atoms.", "Electrons between the atoms, as in an electride, count as an atom's unless the density has a maximum there.", "The remaining notes are on the crystal's structure and ground state.", "Nd is calculated as trivalent, with its 4f electrons held in the core, so their moment and levels are left out. Its PAW file is pslibrary's, regenerated with an added f projector that was set by agreement with VASP."], "values": {"mean_charges_e": {"Nd": 1.45, "Ni": -0.58, "Ga": -0.38}, "charges_of_unlike_sites_e": {"Ga1": 0.03, "Ga2": -0.69, "Ga3": -0.58, "Ga4": -0.67, "Ga5": 0.02}, "mean_basin_volumes_Å3": {"Nd": 21.2, "Ni": 14.5, "Ga": 19.6}}, "structure": {"cell": {"a": 4.246, "b": 4.251, "c": 15.168}, "sites": [["Nd", "1a", 0, 0, 0], ["Nd", "2s", 0.5, 0, 0.2513], ["Ni", "1d", 0.5, 0, 0.5], ["Ga", "2q", 0, 0, 0.4158], ["Ga", "2r", 0, 0.5, 0.1578], ["Ga", "2r", 0, 0.5, 0.3168], ["Ga", "2t", 0.5, 0.5, 0.0806], ["Ga", "2t", 0.5, 0.5, 0.4154]], "relaxed_in": "r²SCAN", "starting_structure": "a calculated one from the Materials Project"}, "ground_state": {"method": "r²SCAN", "program": "our DFT code", "energy_above_hull_meV_per_atom": 0, "magnetic_order_without_4f_moments": "none"}, "run_times": {"this_property": ["Our DFT code, r²SCAN single point with Bader charges (14 atoms, 324 k-points): 22 s on 16 vCPUs (AMD EPYC)."]}}